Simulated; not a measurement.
{"formula": "BaNbF6", "space_group": "R-3m", "property": "orbital make-up of the electronic states", "method": {"name": "r²SCAN, with Löwdin's projections of the states", "program": "our DFT code", "known_error": "In our tests on 61 crystals, our DFT code and VASP agreed within 0.05 eV on a centre and 1 point on a share nine times in ten, but another choice of orbitals often changes a share by 10 to 60% of itself, and typically moves a centre by 0.1 eV, or by 0.3 for an early metal's d and 0.7 for a metal's p."}, "notes": ["Our DFT code projects the states on free atoms' orbitals, made orthogonal by Löwdin's method, and our own script averages over energy, so counts and shares are approximate.", "A shell's centre is the mean energy of the middle 80% of its filled states, over all its element's atoms, and its marks are the means around their 10% and 90% points. Its count includes its share of the bonds, so a formally empty shell has one too.", "What a shell has below the lowest energy that is counted, as in the 2s bands of N, O and F, is left out, so its count can be short.", "Energies are from the valence-band top, and states are counted down to −12 eV, or −17 for Ba 5p. A shell may have gaps between its marks, so its centre is a mean and needn't be a level. Weight in a distant band can pull a mark far out, and the centre too.", "The shares of the highest filled and the lowest empty state are means over any states that are degenerate with them. Those within 0.3 eV can differ, since a flatter band nearby can outweigh that state.", "The rest of the states lies in shells that aren't named, such as most elements' outer s, or in no orbital, as between the atoms. Most metals' empty p shells aren't projected on, so their neighbours' counts and shares take in part of that weight.", "The empty d shell of Ba is projected on for the shares, and not for the counts.", "The d shell of Ba is wide enough to take in part of the neighbours' states, so its weight in the filled states can be too high.", "These states are calculated without spin–orbit coupling, which would split Ba 5p.", "The remaining notes are on the crystal's structure and ground state.", "r²SCAN can choose the wrong magnetic order, or give one to a crystal that really has none."], "caution": "The crystal's structure or ground state is in some doubt; see the notes after the results.", "structure": {"cell": {"a": 6.6, "c": 15.226}, "sites": [["Ba", "3a", 0, 0, 0], ["Nb", "3b", 0, 0, 0.5], ["F", "18h", 0.1464, 0.8536, 0.57]], "relaxed_in": "r²SCAN", "starting_structure": "a calculated one from the Alexandria database"}, "values": {"filled_shells": {"Ba 5p": {"electrons_per_atom": 5.9, "centre_eV": -13.58, "lower_mark_eV": -13.6, "upper_mark_eV": -12.1}, "Nb 4d": {"electrons_per_atom": 2.5, "centre_eV": -5.74, "lower_mark_eV": -8.3, "upper_mark_eV": 0.0}, "F 2p": {"electrons_per_atom": 5.6, "centre_eV": -6.53, "lower_mark_eV": -7.9, "upper_mark_eV": -5.7}}, "shares_within_0.3_eV_of_the_valence_band_top_percent": {"Nb 4d": 74, "F 2p": 19, "Ba 5d": 2, "the rest": 5}, "shares_within_0.3_eV_of_the_conduction_band_bottom_percent": {"Nb 4d": 76, "F 2p": 17, "Ba 5d": 2, "the rest": 5}, "shares_of_the_highest_filled_state_percent": {"Nb 4d": 74, "F 2p": 20, "the rest": 5}, "shares_of_the_lowest_empty_state_percent": {"Nb 4d": 75, "F 2p": 14, "Ba 5d": 8, "the rest": 3}, "other_spins_edge_below_the_valence_band_top_eV": 5.58, "other_spins_edge_above_the_conduction_band_bottom_eV": 0.44, "top_and_bottom_have_opposite_spins": false}, "ground_state": {"method": "r²SCAN", "program": "our DFT code", "energy_above_hull_meV_per_atom": 94, "magnetic_order": "ferromagnetic", "kind_of_order_is_decided_in_this_method": false}, "notes_on_the_results": {"notes": ["The highest energy at which Ba 5p holds most of the states is −13.50 eV, and the next band begins 4.90 eV above that.", "The remaining notes are on the crystal's structure and ground state.", "The crystal's relaxation began in space group Fm-3m with 8 atoms in the primitive cell, and didn't keep that symmetry.", "Another structure of this formula, one from OQMD in space group C2/m, lies 54 meV per atom below the crystal.", "The magnetic order is undecided, since the lowest states are too close to rank with confidence.", "The gap depends on the order: in r²SCAN and on the same k-points, another state, with opposed spins and no net moment, has a gap that is 0.06 eV wider.", "Without a U, the gap in r²SCAN of a compound with moments on an open d shell can be several times too narrow."]}, "run_times": {"this_property": ["Our DFT code, r²SCAN single point with density of states, 2 runs (8 atoms, 6×6×6 k-mesh, 11×11×11 k-mesh for the density of states, spin-polarised): 18 to 20 s each on 16 vCPUs (AMD EPYC).", "Of these, the runs added for the analysis of the shells (methods run: r²SCAN) used 5.3 vCPU-minutes.", "Of these, the runs added for the analysis of the band edges (methods run: r²SCAN) used 4.8 vCPU-minutes.", "A calculation may also rest on runs that weren't added for it."]}}